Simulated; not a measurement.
{"formula": "TaTeSe", "space_group": "P2_1/m", "property": "relaxed structure and formation energy", "method": {"name": "r²SCAN+rVV10", "program": "dft", "known_error": "On layered crystals in our tests, it missed measured formation enthalpies by 0.08 eV per atom and volumes by 1.9% on average. Its competing phases and elements may have used any of our builds. Put on one zero, their energies agreed within 0.13 meV per atom in nine of ten, but about one magnetic run in fifty ended in another state."}, "notes": ["A learned potential took the relaxation's first steps, and DFT finished it. No distortion of lower symmetry was looked for, except any that an order of spins or orbitals brings, so the crystal may be unstable against one.", "The values with spin–orbit coupling rest on a further run, with no atom moved. All the others leave it out.", "The hull is built from a list of measured and predicted phases of these elements, in the same method. Most of those were relaxed by a learned potential and then loosely by DFT, which in a few left the potential's cell as it was.", "In our tests the cohesive energies of 22 transition metals missed by 0.4 eV per atom on average, and a compound carries its elements' errors in proportion.", "The states at the Fermi level are averaged over about 0.1 eV.", "The formation energy is relative to bcc Ta, trigonal Te and trigonal Se.", "Our list of phases has no other structure of this formula, so none was compared."], "structure": {"cell": {"a": 6.218, "b": 3.598, "c": 6.709, "beta": 91.34}, "sites": [["Ta", "2e", 0.2332, 0.25, 0.0032], ["Te", "2e", 0.5903, 0.25, 0.2676], ["Se", "2e", 0.9085, 0.25, 0.7565]], "relaxed_in": "r²SCAN+rVV10", "before_relaxation": {"source": "a calculated one from the Alexandria database", "space_group": "P2_1/m", "cell": {"a": 6.205, "b": 3.59, "c": 7.189, "beta": 92.33}, "sites": [["Ta", "2e", 0.235, 0.25, 0.0013], ["Te", "2e", 0.5944, 0.25, 0.2573], ["Se", "2e", 0.9016, 0.25, 0.7698]]}}, "values": {"formation_energy_eV_per_atom": -0.636, "energy_above_hull_meV_per_atom": 47, "cohesive_energy_eV_per_atom": 5.15, "band_gap_eV": 0.0, "states_at_fermi_level_per_eV_per_atom": 0.52, "unenhanced_sommerfeld_coefficient_mJ_per_K2_per_mol_of_atoms": 1.23, "density_g_per_cm3": 8.58, "volume_Å3_per_atom": 25.01, "magnetic_order": "none", "formation_energy_with_spin_orbit_eV_per_atom": -0.633, "band_gap_with_spin_orbit_eV": 0.0, "states_at_fermi_level_with_spin_orbit_per_eV_per_atom": 0.52, "dimensions_of_bonding": 2, "is_polar": false, "nearest_neighbours_Å": {"Ta–Se": 2.58, "Ta–Te": 2.8}, "neighbours": {"Ta": "3 Se at 2.58 Å, 3 Te (2 at 2.80 and 1 at 2.81 Å) and 4 Ta (2 at 3.41 and 2 at 3.60 Å) [TaSe₃Te₃ octahedron, angles 80 to 97°]", "Te": "3 Ta (2 at 2.80 and 1 at 2.81 Å)", "Se": "3 Ta at 2.58 Å"}, "lowest_mixture_of_other_formulas": [{"formula": "Ta3Te4Se2", "space_group": "Cm", "share_of_atoms": 0.75, "formation_energy_eV_per_atom": -0.598, "structure_is_from": "our own calculations"}, {"formula": "TaSe2", "space_group": "P6_3/mmc", "share_of_atoms": 0.25, "formation_energy_eV_per_atom": -0.938, "structure_is_from": "the Materials Project"}], "energy_above_that_mixture_meV_per_atom": 47}, "notes_on_the_results": {"notes": ["Through its 3 Te and 3 Se, Ta shares edges with 6 Ta.", "The strongest bonds, judged by their lengths, form layers, and the shortest contact between those is Te–Se at 3.79 Å.", "No lower state came from starting with parallel or opposed spins. The first, coarse run had moments, which died in the relaxation."]}, "run_times": {"relaxation_and_ground_state": ["The learned potential PET-MAD, first guess at the structure, which DFT may not use (6 atoms): 13 s on 4 vCPUs (AMD EPYC).", "r²SCAN+rVV10 single point, 8 runs (6 atoms): from 8 s (216 k-points, light settings) to 19 s (216 k-points, spin-polarised, light settings) on 4 vCPUs (AMD EPYC), summing to 1.8 min.", "r²SCAN+rVV10 single point, 4 runs (12 atoms, spin-polarised, light settings): from 8 s (108 k-points) to 11 s (120 k-points) on 16 vCPUs (AMD EPYC), summing to 37 s.", "r²SCAN+rVV10 relaxation, 3 runs (6 atoms): from 16 s (560 k-points, 6 steps) to 28 s (240 k-points, spin-polarised, 10 steps) on 16 vCPUs (AMD EPYC), summing to 70 s.", "r²SCAN+rVV10 single point with band energies (6 atoms, 288 k-points, bands at 420 k-points): 11 s on 16 vCPUs (AMD EPYC).", "r²SCAN+rVV10 single point with density of states (6 atoms, 128 k-points, 1,024-point k-mesh for the density of states): 7 s on 16 vCPUs (AMD EPYC).", "r²SCAN+rVV10+SOC single point with density of states (6 atoms, 128 k-points, 1,024-point k-mesh for the density of states): 22 s on 16 vCPUs (AMD EPYC).", "Together these used 47 vCPU-minutes."]}}